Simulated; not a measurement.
{"formula": "VCoNiPt", "space_group": "Pmmm", "property": "electric field gradients and quadrupole couplings", "method": {"name": "r²SCAN", "program": "our DFT code", "known_error": "These runs use our DFT code's usual PAW data, as the ground state did."}, "notes": ["The gradients are for atoms at rest. Vzz is the tensor's principal value of largest size. A coupling is the size of eQVzz/h, for the isotope's tabulated quadrupole moment Q (Stone, IAEA, INDC(NDS)-0833, 2021).", "Spin–orbit coupling is left out, which can move the gradients at and beside Pt. In our tests it moved some heavy elements' by next to nothing, and Bi's in Bi₂Se₃ by over half.", "We haven't compared a gradient at Pt with measurement, so the known error doesn't cover it.", "The gradients are those of the magnetic state, whose order, uneven filling of the orbitals or slight distortion can give a site a gradient or an asymmetry that the structure's symmetry forbids. Where it makes a site's atoms differ, the largest is given. An NQR line leaves out the hyperfine field of that order, which would split it.", "The remaining notes are on the crystal's structure and ground state.", "r²SCAN puts the magnetic metals Cr, Fe and Co too low in energy beside many of their compounds, so one that has been made can seem unstable, most of all where that element is among its competing phases.", "r²SCAN can give a metal moments that are too large, or that the real one lacks, and can choose the wrong order."], "caution": "Some of these results are doubtful; see the notes after them.", "values": {"sites": {"V": {"Vzz_1e21_V_per_m2": -2.32, "asymmetry": 0.83, "isotope": "51V", "quadrupole_coupling_size_MHz": 2.92, "highest_NQR_line_MHz": 0.579}, "Co": {"Vzz_1e21_V_per_m2": 2.89, "asymmetry": 0.86, "isotope": "59Co", "quadrupole_coupling_size_MHz": 29.4, "highest_NQR_line_MHz": 5.8}, "Ni": {"Vzz_1e21_V_per_m2": 1.01, "asymmetry": 0.12, "isotope": "61Ni", "quadrupole_coupling_size_MHz": 3.97, "highest_NQR_line_MHz": 1.99}, "Pt": {"Vzz_1e21_V_per_m2": 5.18, "asymmetry": 0.81, "Vzz_axis": "along b"}}}, "structure": {"cell": {"a": 3.628, "b": 3.637, "c": 3.766}, "sites": [["V", "1a", 0, 0, 0], ["Co", "1f", 0.5, 0.5, 0], ["Ni", "1d", 0.5, 0, 0.5], ["Pt", "1g", 0, 0.5, 0.5]], "relaxed_in": "r²SCAN", "starting_structure": "a calculated one from the Alexandria database"}, "ground_state": {"method": "r²SCAN", "program": "our DFT code", "energy_above_hull_meV_per_atom": 75, "magnetic_order": "ferrimagnetic"}, "notes_on_the_results": {"notes": ["By Löwdin's projections in our DFT code, Pt's d orbitals hold 8.96 electrons, and dxy + dx²−y² − (dxz + dyz)/2 − dz² is +0.01, with z along the axis of Vzz. These counts move charge from anions to cations, so they compare only between sites with like neighbours, and to about 0.03 electron. A positive imbalance makes Vzz more positive, but uneven p orbitals, which aren't counted, often outweigh it.", "The gradient at Pt is what is left of large parts that cancel.", "The gradient at Ni is less sure than the known error says. In our repeats of gradients over 0.3 × 10²¹ V/m² that passed our other checks, our DFT code's and VASP's sizes differed by over a quarter at 17 of 48 sites of Ni, against 4% of the sites of most other elements.", "At V, Co and Ni, a coarser mesh of k-points may change the gradient by up to a quarter, or by 0.04 × 10²¹ V/m² where it is small.", "Where the asymmetry is near 1, Vzz's sign and axis say little."]}, "run_times": {"this_property": ["Our DFT code, r²SCAN single point with electric field gradients (4 atoms, 20,240 k-points, spin-polarised): 73 s on 16 vCPUs (Intel Xeon).", "Our DFT code, r²SCAN single point with electric field gradients on a coarser k-mesh as a check (4 atoms, 7,680 k-points, spin-polarised): 95 s on 16 vCPUs (Intel Xeon).", "Our DFT code, r²SCAN single point (4 atoms, 4,056 k-points, spin-polarised): 57 s on 16 vCPUs (AMD EPYC).", "Together these used 60 vCPU-minutes."]}}